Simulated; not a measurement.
{"formula": "Ba2SrO3", "space_group": "Immm", "property": "refractive index and optical absorption", "method": {"name": "r²SCAN by independent particles, moved to HSE06's gap, without excitons, local fields, phonons or spin–orbit coupling", "program": "dft", "known_error": "In our tests on 54 crystals with direct gaps over 1.2 eV, it missed the refractive index measured below the gap by 3% on average, while Abbe numbers were about a quarter too high, and absorption near the edge was often only half the measured."}, "notes": ["The onsets share the error of HSE06's gap. In our tests on 150 semiconductors to which it gave 1 to 4 eV, HSE06 missed the measured gap by 0.3 eV on average, and was up to about 1 eV too narrow in ionic ones.", "Coordinates of k are in the reciprocal axes of the conventional cell.", "The remaining notes are on the crystal's structure and ground state.", "The gap in r²SCAN is typically 20 to 30% too narrow, by our tests."], "values": {"refractive_index_at_long_wavelengths": 1.9, "electronic_permittivity": 3.6, "refractive_index_at_589_nm": 1.94, "refractive_index_at_589_nm_by_polarisation": {"along a": 1.94, "along b": 1.95, "along c": 1.94}, "birefringence_at_long_wavelengths": 0.009, "birefringence_at_589_nm": 0.01, "abbe_number": 29, "onset_of_direct_absorption_at_1_per_μm_eV": 3.83, "onset_above_band_gap_eV": 0.29, "onset_of_direct_absorption_at_10_per_μm_eV": 4.94, "direct_absorption_at_589_nm_per_μm": 0, "efficiency_of_an_ideal_solar_cell_0.5_μm_thick_by_direct_absorption_percent": 0.3}, "structure": {"cell": {"a": 3.812, "b": 5.418, "c": 11.556}, "sites": [["Ba", "4i", 0, 0, 0.3346], ["Sr", "2a", 0, 0, 0], ["O", "2d", 0.5, 0, 0.5], ["O", "4j", 0.5, 0, 0.154]], "relaxed_in": "r²SCAN", "starting_structure": "a calculated one from the Alexandria database"}, "ground_state": {"method": "r²SCAN", "program": "dft", "energy_above_hull_meV_per_atom": 21, "magnetic_order": "none"}, "notes_on_the_results": {"notes": ["Every transition is moved up by 0.97 eV, which makes the least direct gap 3.54 eV, as in HSE06. That is also its band gap.", "The transition across r²SCAN's least direct gap, at the zone-boundary point k = (0, 0, 1), is forbidden or nearly so: its Kane energy 2|p|²/m is under 0.01 eV. No transition at that point up to 3.0 eV higher has a mean Kane energy of 1 eV.", "Some polarisation reaches 1 per μm at 3.79 eV, and at 3.93 eV all of them do, a spread of 0.14 eV. By axis, it is first reached at 3.79 eV along a, 3.93 eV along b and 3.79 eV along c.", "Up to 11 eV, the mean ε₂, smoothed, has peaks of 4.4 at 8.5 eV and 5.1 at 9.5 eV."]}, "run_times": {"this_property": ["HSE06 single point (6 atoms, 72 k-points): 9 s on 16 vCPUs (AMD EPYC).", "r²SCAN single point with independent-particle optics, 2 runs (6 atoms, 135 k-points): 4 s (1 k-point for the optics, 27 empty bands) and 43 s (39 empty bands) on 4 vCPUs (AMD EPYC).", "Together these used 5.5 vCPU-minutes."]}}